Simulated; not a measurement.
{"formula": "K3PtIn3O8", "space_group": "R-3m", "property": "relaxed structure and formation energy", "method": {"name": "r²SCAN", "program": "dft", "known_error": "On oxides and halides in our tests, it missed measured formation enthalpies by 0.07 eV per atom and volumes by 1% on average. Its competing phases and elements may have used any of our builds. Put on one zero, their energies agreed within 0.13 meV per atom in nine of ten, but about one magnetic run in fifty ended in another state."}, "notes": ["A learned potential took the relaxation's first steps, and DFT finished it. No distortion of lower symmetry was looked for, except any that an order of spins or orbitals brings, so the crystal may be unstable against one.", "The values with spin–orbit coupling rest on a further run, with no atom moved. All the others leave it out.", "The hull is built from a list of measured and predicted phases of these elements, in the same method. Most of those were relaxed by a learned potential and then loosely by DFT, which in a few left the potential's cell as it was.", "In our tests the cohesive energies of 22 transition metals missed by 0.4 eV per atom on average, and a compound carries its elements' errors in proportion.", "A label such as O1 counts that element's sites, in the structure's order.", "The formation energy is relative to bcc K, fcc Pt, tetragonal In and O₂ molecules.", "Our list of phases has no other structure of this formula, so none was compared.", "The gap of an oxide of Zn, Cd, In or tetravalent Sn in r²SCAN is often half the real one.", "With spin–orbit coupling a gap in r²SCAN is usually too narrow, so it needn't be nearer the real one than the gap without."], "values": {"formation_energy_eV_per_atom": -1.635, "energy_above_hull_meV_per_atom": 0, "cohesive_energy_eV_per_atom": 4.18, "band_gap_eV": 2.49, "gap_is_direct": false, "least_direct_gap_eV": 2.69, "density_g_per_cm3": 5.78, "volume_Å3_per_atom": 15.02, "magnetic_order": "none", "formation_energy_with_spin_orbit_eV_per_atom": -1.64, "band_gap_with_spin_orbit_eV": 2.37, "least_direct_gap_with_spin_orbit_eV": 2.52, "dimensions_of_bonding": 3, "is_polar": false, "nearest_neighbours_Å": {"Pt–O": 2.05, "In–O": 2.19, "K–O": 2.7}, "neighbours": {"K": "6 O (2 at 2.70 and 4 at 2.71 Å)", "Pt": "6 O at 2.05 Å [PtO₆ octahedron, angles 84 to 96°]", "In": "6 O (2 at 2.19 and 4 at 2.21 Å) [InO₆ octahedron, angles 77 to 103°]", "O1": "3 In at 2.19 Å and 3 K at 2.70 Å", "O2": "1 Pt at 2.05 Å, 2 In at 2.21 Å and 2 K at 2.71 Å"}, "shortest_distances_of_other_pairs_Å": {"K–K": 3.26, "Pt–In": 3.26, "In–In": 3.26, "K–Pt": 3.6, "K–In": 3.6}, "lowest_mixture_of_other_formulas": [{"formula": "K2PtIn2O6", "space_group": "C2/m", "share_of_atoms": 0.733, "formation_energy_eV_per_atom": -1.558, "structure_is_by_analogy": true}, {"formula": "KInO2", "space_group": "R-3m", "share_of_atoms": 0.267, "formation_energy_eV_per_atom": -1.816, "structure_is_from": "the Materials Project"}], "energy_above_that_mixture_meV_per_atom": -9}, "structure": {"cell": {"a": 6.51, "c": 18.417}, "sites": [["K", "9d", 0.5, 0, 0.5], ["Pt", "3a", 0, 0, 0], ["In", "9e", 0.5, 0, 0], ["O", "6c", 0, 0, 0.2722], ["O", "18h", 0.1561, 0.8439, 0.0575]], "relaxed_in": "r²SCAN", "before_relaxation": {"source": "a guess, made by putting other elements into another crystal's structure, and relaxing or resizing it with learned potentials", "space_group": "R-3m", "cell": {"a": 6.497, "c": 18.453}, "sites": [["K", "9d", 0.5, 0, 0.5], ["Pt", "3a", 0, 0, 0], ["In", "9e", 0.5, 0, 0], ["O", "6c", 0, 0, 0.2721], ["O", "18h", 0.1567, 0.8433, 0.0582]]}}, "notes_on_the_results": {"notes": ["Through its 6 O, Pt shares edges with 6 In. Through its 6 O, In shares edges with 2 Pt and 4 In. That count leaves out K.", "The relaxed crystal is itself among the listed phases, one built by analogy with a form of Na₃PtIn₃O₈.", "No moments survive from a start with parallel spins.", "The band gap is indirect, from the zone-boundary point k = (0, 0, 1.5) to the zone-boundary point k = (0, 0.5, 1). The least direct gap lies at Γ. Here k is in the reciprocal axes of the conventional cell."]}, "run_times": {"relaxation_and_ground_state": ["The learned potential PET-MAD, first guess at the structure, which DFT may not use (15 atoms): 9 s on 4 vCPUs (AMD EPYC).", "r²SCAN single point, 3 runs (15 atoms): from 5 s (3×3×3 k-mesh) to 19 s (200 k-points) on 4 vCPUs (Intel Xeon), summing to 40 s.", "r²SCAN relaxation (15 atoms, 50 k-points, 6 steps): 20 s on 4 vCPUs (Intel Xeon).", "r²SCAN single point with band energies, 3 runs (15 atoms, 50 k-points): from 12 s (bands at 29 k-points) to 25 s (bands at 48 k-points) on 4 vCPUs (Intel Xeon), summing to 55 s.", "r²SCAN+SOC single point with band energies, 2 runs (15 atoms, 3×3×3 k-mesh): 6 s (with a search for the band edges over many further k-points) and 8 s (bands at 9 k-points) on 16 vCPUs (AMD EPYC).", "Together these used 12 vCPU-minutes."]}}